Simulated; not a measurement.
{"film": "WSi2", "face": "tetragonal WSi₂(112)", "precursor": "W(CO)6", "co_reactants": ["SiH4"], "about": "A calculated cycle of thermal atomic layer deposition (ALD), in growth on one face of the film itself, so it says nothing of nucleation on another material. Its values are calculated, and use a measurement only where they say so. The precursor and the process may never have been tried, and volatility wasn't calculated. * marks an adsorbed species, (g) a gas and (s) a solid. Formulas show which atoms are joined, and no multiple bonds.", "caveat": "In rev-vdW-DF2's tests of this slab with Cl, CO and an adatom, a finer k-mesh than the energies' moved an energy of adsorption by up to 0.005 eV (0.3%), a wider cell (where the site was the same) by 0.04 eV (2.4%), and more held layers by 0.09 eV (5.5%), where the percentages are of those energies' mean size. Its outer atoms shift off their symmetric places, in patterns that lie within 0.02 eV a cell of one another. The film is taken to be this form of the crystal, though it may grow in another, or be amorphous.", "series": ["Thermal ALD on tetragonal WSi₂(112) with SiH4, in which the metal's precursor changes", "Thermal ALD on tetragonal WSi₂(112) from W(CO)6, in which the co-reactant changes", "Thermal ALD from W(CO)6 and SiH4, in which the film or its face changes"], "conditions": "W(CO)6 at 10 Pa for 2 s, then SiH4 at 100 Pa for 10 s, each followed by 5 s in vacuum.", "method": {"slab": "The slab was cut from the crystal at rev-vdW-DF2's lattice (a = 3.226, c = 7.858 Å), and is 8.4 Å thick, with its lowest 57% of atoms held and Si outermost. In rev-vdW-DF2 it had the lowest surface energy of 19 endings of 9 low-index faces that aren't polar, each in its smallest cell, at chemical potentials midway between those of the film's equilibria with its two neighbouring solids.", "dft": "Plane-wave PAW DFT in our DFT code. Each adsorbed fragment and each step was calculated alone on a slab about 11 to 14 Å wide. Learned potentials proposed poses and paths, and rev-vdW-DF2 gave the structures and the adsorbates' harmonic vibrations. r²SCAN+rVV10, optB88-vdW and RPBE are single points on those. optB88-vdW is close kin to rev-vdW-DF2, so their agreement shows little. RPBE has no dispersion, and can leave a molecule unbound on those structures, which acts as a false barrier to its landing, so its kinetics means little for bulky precursors.", "network": "The steps were listed by rule: the loss of each ligand, the scissions of small fragments, chosen transfers of H and of ligands, and the ways to volatile products. A step outside that list may be faster. A metal complex or silane that any of our cycles doses is taken only in the pose in which it lands, even where a step makes it on the face. Some have a form that is lower by 0.2 to about 2 eV, so such a step can be far too slow. No step here joins C* to C2*, which can matter. ", "rates": "Harmonic transition-state theory, on the adsorbates' own modes less a saddle's lowest, with those under 50 cm⁻¹ raised to that, and ideal gases with their full entropy. There's no tunnelling, and equivalent paths count once. Diffusion and a molecule's landing in its adsorbed state are assumed to have no barrier. An atom joins or leaves a solid, with no barrier, as a bare adatom. On a flat face a lone one usually lies well above the solid, so the last ligand may leave more easily at a real step or island. A metal atom can also do so with one of the face's O, as at a kink, and in a further run with one halogen. Either can give etching, which may or may not be real. Where DFT's layers of a compound film's own elements, or of Al or Zn, gather into islands, atoms also pass straight between those and the solids, which can speed etching as well as growth, though a step's values are a lone adatom's. Other atoms first have to leave theirs.", "simulation": "Our own mean-field rate equations, with 15 sites a nm² and nothing fitted to measurements, ran from the clean face for up to 100 cycles. Residues can go on building up for thousands, so even a growth that isn't marked as still changing may later fall, or stop. By-products never return, one with a metal, Si or B but no C or H leaves no faster than its vapour pressure in that functional allows (where it isn't also a reactant, and the calculated solids and 100 Pa of O2 can make it up; RPBE's is often many powers of ten above the others', and can give false etching), and the face keeps its structure. In a cycle, residues stay on top and block the face, and a solid that their chemical potentials favour is only noted. The precursor was also run by itself, on the steps that all its cycles on this face share, and once more with its metal's carbides, nitrides, oxides and phosphides free to grow and one atomic layer of the film within reach. Any carbon of its own can also become graphite, with no barrier, in a third such run, and in no other. In those three its own O, and its N except on a nitride, are crowded as its other fragments are. No other solid has a surface of its own, so the model can miss the growth of an oxide that ends a real window. The cycles ended sooner only where they repeated exactly, or were very slow to integrate. Any others are marked as still changing if their deposit varied by over 5% plus 0.005 atoms a nm² in the last 30, unless they swing. A swing's mean can depend on the time steps. The metal and each calculated compound of the film's two elements can grow, with no barrier to nucleation or to mixing, though a bare metal atom reaches a compound only through its pure solid, and one atomic layer of the earlier film can react in each cycle, or in the whole of a reactant's run by itself. Many windows rest on that depth. Si or B that nothing takes up stays adsorbed, so its dose limits itself by assumption. Bare foreign adatoms that are under 1e-20 a site name no solid, unless the face also holds islands of them, or bare carbon chains.", "crowding": "A fragment's binding weakens as in DFT's layers of it, or of one with the same two or more atoms other than H, and steeply beyond the densest, which a small cell can make too sharp for a large ligand. Any other, and NH3, is raised by the layer's spreading pressure times its van der Waals footprint, and if it's volatile by at most its binding. Any attraction in DFT's layers is left out, unless single atoms gather into islands. A gas with a calculated vapour pressure counts as volatile above 1e-4 Pa, a sharp switch that can itself start or stop the growth. Only this cycle's own layers lend their curves, so another cycle on this face may crowd the same fragment differently. A molecule that may lie on top of the layer takes almost no room, so one that evaporates slowly can pile up past a layer. A metal complex's saddle is raised as its reactants are, and any other by the mean of its two sides. There are no hydrogen bonds between unlike species, so NH3 and H2O are hindered too much. In 5678 of our rev-vdW-DF2 calculations of a fragment or a saddle in a layer of another, made after this rule was chosen, the mean rise was 0.52 eV, and 0.80 eV by this rule, whose mean error was 0.50 eV (77% of the rises' mean size). 40% of those layers were of O, CO, Cl or F, and 75% on pure metals. A full layer can jam, since a step's products need their whole size in it, which can give a false lack of growth. Growth can be very sensitive to those sizes: making one residue 7% smaller cut one cycle's a hundredfold, and giving fragments that differ only in H their own sizes, in place of one, moved some onsets by over 200 K, in several functionals alike. The model also assumes that H crowds only H, that bare metal atoms crowd only each other, that a co-reactant's own O, N, halogen, Si, B, Al or Zn species crowd only each other (but for O beside a halide or oxide precursor), and that all the rest crowd each other. In DFT's layers those groups do crowd each other. The assumption stands in for a real layer's defects and for reactions on top of it, so the groups' amounts can add up to more than a real face holds. One further run has a single group."}, "checks_against_measurements": ["This model missed our pass mark against published processes (70% of each outcome right, and temperatures within 50 K, better than guessing their median and 75% in order). So did an earlier version, whose cases guided its changes. It ran at its own doses, on flat faces, and is fitted to no case, but wasn't built blind to any. Growth counted, self-limited or not, at any temperature that the paper tried, unless one foreign solid stayed favoured. The figures are rev-vdW-DF2's. Its new cases are too few for a pass. Of 6 processes that grew the metal, it grew it in 3, but all of those are just old cases with one more dose. In 6 that grew an oxide or a nitride, it grew no metal, but nothing else either. For 7 precursors, its temperatures of decomposition were a mean 219 K from the published ones (42% of the absolute temperature; +162 K with its sign), or 120 K (23%; +40 K) if their carbon can become graphite, against 85 K for guessing their median. Many of the published ones are only upper bounds, and one is disputed. On the old cases, which are no test of the changes, it grew the metal in 19 of the 24 that did (RPBE in 4, and rev-vdW-DF2 in 2 if every adsorbate crowds every other), and wrongly in 3 of the 11 that didn't. It was off by 78 K (16%; +58 K) in 18 lowest reported temperatures of growth, against 47 K for guessing, and by 267 K (50%; +255 K) in 8 of decomposition, or 126 K (24%; +37 K) with graphite, against 86 K. Temperatures outside 50 to 650 °C count as those ends, and without graphite 9 of the 15 precursors didn't decompose below 650 °C. Most of the processes that grew the metal burn the ligands of Ru, Rh or Ir, and none confirms the model's growth from a chloride, or of a silicide or an aluminide.", "Against the tabulated enthalpies of 26 whole reactions of 12 precursors (halides, carbonyls and RuO₄), for each molecule of precursor, the mean absolute error was 1.57 eV (47% of the mean size) in rev-vdW-DF2, 1.59 (47%) in r²SCAN+rVV10, 1.94 (57%) in optB88-vdW and 1.76 (52%) in RPBE. Every one was too far uphill in every method, so the methods' spread doesn't show this error. VASP repeated three of them in all but RPBE, and was a further 0.05 to 0.36 eV uphill (2% to 13% of the error). In rev-vdW-DF2, 93 differences between them of over 0.3 eV (5.1 on average) were 15% off, and 95% had the right sign. So rev-vdW-DF2 missed our pass mark (0.5 eV and 15%). For 3 that burn two precursors' ligands, the mean absolute error was 5.53 eV (8.9% of the mean size) in rev-vdW-DF2, 4.46 (7.1%) in r²SCAN+rVV10, 5.67 (9.1%) in optB88-vdW and 4.88 (7.8%) in RPBE. So rev-vdW-DF2 missed our pass mark (the same).", "Against 15 barriers of small molecules on Ru, Rh, Ir and NiAl, derived from measurements (three are those of functionals that match molecular beams, one of them RPBE), the mean absolute error was 0.41 eV (46% of the mean size) in rev-vdW-DF2, 0.50 (55%) in r²SCAN+rVV10, 0.35 (39%) in optB88-vdW and 0.16 (18%) in RPBE. On average rev-vdW-DF2 put the 7 from the gas 0.56 eV (77%) too low, the 5 splittings on the surface 0.29 eV (31%) too low and the 3 recombinations 0.28 eV (22%) too high. In rev-vdW-DF2, 29 differences between them of over 0.2 eV (0.87 on average) were 58% off, and 86% had the right sign. So rev-vdW-DF2 missed our pass mark (0.2 eV and 25%, with differences under 50% off and 85% right in sign). RPBE met it. Trends between faces are barely tested. No measured case had a halogen, a precursor or a large ligand, or was on Mo or a silicide.", "Against 9 binding energies of H, O and small molecules on Ru, Rh and Ir, derived from measurements, the mean absolute error was 0.33 eV (29% of the mean size) in rev-vdW-DF2, 0.49 (43%) in r²SCAN+rVV10, 0.33 (29%) in optB88-vdW and 0.29 (25%) in RPBE. In rev-vdW-DF2, all of them were too strong. RPBE's error is mostly that of NH₃ and two alkanes, which it binds too weakly or not at all. In rev-vdW-DF2, 7 differences between them of over 0.2 eV (0.61 on average) were 25% off, and 100% had the right sign. So rev-vdW-DF2 missed our pass mark (0.2 eV and 25%, with differences under 50% off and 85% right in sign). Trends between faces are barely tested. No measured case had a halogen, a precursor or a large ligand, or was on Mo or a compound."], "this_network": {"fragments": 43, "steps": {"with a saddle": 59, "with no saddle on their lowest proposed path": 2, "dropped, since a fragment of theirs falls apart by itself": 1}, "layers": 14}, "how_steps_are_given": "Each functional's list is the reaction energy and the barrier (electronic, in eV), and log10 of the rate constant per second at 200, 300 and 400 °C. All are for the bare face, and count from reactants that lie apart, so crowding changes them. A rate is the constant times each reactant's coverage, and a landing's is for one site at its dose's pressure. The bonds and the prefactor are rev-vdW-DF2's, and the prefactor goes with the electronic barrier at 300 °C. The lists of fastest steps rank only scissions, chosen transfers and desorption, and not additions or most other reverse steps, which may be faster.", "cycle": {"simulation": "rev-vdW-DF2's at 250 °C", "outcome": "unlimited growth, with solid SiC favoured", "its last cycle's balance for each W atom, to two figures, without traces but with side reactions, which an endless supply of gas can make huge": "W(CO)6(g) + 2 SiH4(g) → WSi2(s) + 6 CO(g) + 4 H2(g)", "route": "One closed route along that cycle's net flows, for one unit of WSi2. Others run beside it, so its net reaction needn't be the balance.", "net": {"reaction": "W(CO)6(g) + 2 SiH4(g) → WSi2(s) + 6 CO(g) + 4 H2(g)", "electronic energy, and free energy at 200, 300 and 400 °C with each gas at 1 bar, in eV": {"rev-vdW-DF2": [3.61, -1.15, -2.05, -2.95], "r²SCAN+rVV10": [3.74, -1.02, -1.92, -2.82], "optB88-vdW": [4.03, -0.73, -1.63, -2.52], "RPBE": [3.49, -1.28, -2.17, -3.07]}, "agreement": "The functionals agree on the sign at 300 °C, where they differ by up to 0.54 eV, or 28% of its mean size.", "by_other_methods": {"about": "Enthalpy at 298 K, partly from measurement. The gases and the solid's free atoms are in each method, in Gaussians, with rev-vdW-DF2's vibrations. The atoms condense by their elements' measured enthalpies of sublimation (CRC Handbook, 2000), and a compound forms from its elements in rev-vdW-DF2. It has no spin–orbit coupling, whose lowering of a heavy atom would put deposition further downhill. No rate or simulation uses it. Against the tabulated enthalpies of 12 reductions of gaseous halides and oxides by H₂, the mean absolute error was 0.46 eV (20% of the mean size) in ωB97M-V, 0.55 (23%) in ωB97M(2) and 0.35 (15%) in CCSD(T). So ωB97M-V missed our pass mark (0.5 eV and 15%). On the 26 reactions by which the slabs' methods were checked, the mean absolute error was 0.72 eV (21% of the mean size) in ωB97M-V, 0.85 (25%) in ωB97M(2) and 0.32 (9.4%) in CCSD(T). On the 3 that burn ligands, the mean absolute error was 1.68 eV (2.7% of the mean size) in ωB97M-V, 1.68 (2.7%) in ωB97M(2) and 0.32 (2.1%) in CCSD(T) (on the 1 that gave a value). No scored case had Rh or Ir.", "enthalpy_at_25_°C_eV": {"CCSD(T)": 1.19, "ωB97M-V": 0.99, "ωB97M(2)": 2.09}}}, "doses": [{"dose": "W(CO)6", "sum": "W(CO)6(g) → W(CO)2* + 4 CO(g)", "steps": [{"step": "W(CO)6(g) → W(CO)6*", "rev-vdW-DF2": [-0.75, 0.0, 3.6, 3.6, 3.6], "r²SCAN+rVV10": [-0.94, 0.0, 3.6, 3.6, 3.6], "optB88-vdW": [-0.85, 0.0, 3.6, 3.6, 3.6], "RPBE": [0.83, 0.83, -11.0, -9.3, -8.1]}, {"step": "W(CO)6* → W(CO)5* + CO*", "rev-vdW-DF2": [-0.4, 0.28, 8.9, 9.4, 9.8], "r²SCAN+rVV10": [-0.49, 0.18, 10.0, 10.3, 10.5], "optB88-vdW": [0.37, 8.0, 8.6, 9.1], "RPBE": [-0.07, 0.5, 6.6, 7.5, 8.2], "bonds_at_the_saddle": "W–C 2.74 Å", "log10_prefactor": 11.9}, {"step": "W(CO)5* → W(CO)4* + CO*", "rev-vdW-DF2": [-0.48, 6.4, 7.7, 8.6], "r²SCAN+rVV10": [-0.35, 0.78, 5.0, 6.5, 7.5], "optB88-vdW": [-0.27, 0.68, 6.1, 7.4, 8.3], "RPBE": [-0.35, 0.35, 9.6, 10.3, 10.8], "bonds_at_the_saddle": "W–C 2.99 Å", "log10_prefactor": 13.4}, {"step": "W(CO)4* → W(CO)3* + CO*", "note": "Its lowest proposed path had no saddle. Any further barrier is the height of a pose on that path over the lowest one.", "rev-vdW-DF2": [-0.21, 10.1, 10.6, 11.1], "r²SCAN+rVV10": [-0.13, 10.0, 10.6, 11.0], "optB88-vdW": [-0.24, 0.24, 10.5, 11.0, 11.4], "RPBE": [-0.45, 0.05, 12.5, 12.7, 12.8], "log10_prefactor": 13.2}, {"step": "W(CO)3* → W(CO)2* + CO*", "rev-vdW-DF2": [0.47, 0.75, 4.9, 6.2, 7.2], "r²SCAN+rVV10": [0.54, 0.83, 4.1, 5.6, 6.6], "optB88-vdW": [0.45, 0.78, 4.5, 5.9, 6.9], "RPBE": [0.47, 0.87, 3.6, 5.2, 6.3], "bonds_at_the_saddle": "W–C 2.30 Å", "log10_prefactor": 12.8}, {"step": "CO* → CO(g)", "times": "4", "rev-vdW-DF2": [0.85, 0.85, 7.6, 9.1, 10.0], "r²SCAN+rVV10": [0.83, 0.83, 7.9, 9.3, 10.2], "optB88-vdW": [0.82, 0.82, 7.9, 9.3, 10.2], "RPBE": [0.4, 0.4, 12.5, 13.1, 13.1], "log10_prefactor": 16.5}]}, {"dose": "SiH4", "sum": "W(CO)2* + 2 SiH4(g) → WSi2(s) + 2 CO(g) + 4 H2(g)", "steps": [{"step": "W(CO)2* → W(CO)* + CO*", "rev-vdW-DF2": [1.36, 1.37, -2.3, 0.2, 2.0], "r²SCAN+rVV10": [1.5, 1.5, -3.2, -0.5, 1.4], "optB88-vdW": [1.35, 1.39, -2.5, 0.0, 1.8], "RPBE": [1.43, 1.55, -4.2, -1.4, 0.6], "bonds_at_the_saddle": "W–C 2.56 Å", "log10_prefactor": 12.2}, {"step": "SiH4(g) → SiH4*", "times": "2", "rev-vdW-DF2": [-0.23, 0.0, 5.2, 5.1, 5.1], "r²SCAN+rVV10": [-0.23, 0.0, 5.2, 5.1, 5.1], "optB88-vdW": [-0.28, 0.0, 5.2, 5.1, 5.1], "RPBE": [0.1, 0.1, 3.1, 3.6, 3.9]}, {"step": "W(CO)* → W* + CO*", "rev-vdW-DF2": [1.33, 1.33, -1.6, 1.0, 2.6], "r²SCAN+rVV10": [1.52, 1.52, -3.6, -0.7, 1.3], "optB88-vdW": [1.31, 1.31, -1.4, 1.0, 2.7], "RPBE": [1.48, 1.48, -3.7, -1.0, 0.9], "bonds_at_the_saddle": "W–C 2.76 Å", "log10_prefactor": 12.6}, {"step": "SiH4* → SiH3* + H*", "times": "2", "rev-vdW-DF2": [-1.17, 0.45, 6.5, 7.3, 7.8], "r²SCAN+rVV10": [-1.36, 0.38, 7.4, 8.0, 8.4], "optB88-vdW": [-1.15, 0.55, 5.5, 6.4, 7.1], "RPBE": [-1.18, 0.59, 5.0, 6.1, 6.8], "bonds_at_the_saddle": "Si–H 1.80 Å", "log10_prefactor": 11.3}, {"step": "SiH3* → SiH2* + H*", "times": "2", "note": "Its lowest proposed path had no saddle. Any further barrier is the height of a pose on that path over the lowest one.", "rev-vdW-DF2": [-0.42, 9.0, 9.4, 9.7], "r²SCAN+rVV10": [-0.56, 0.19, 9.8, 10.0, 10.2], "optB88-vdW": [-0.34, 0.38, 7.6, 8.3, 8.7], "RPBE": [0.48, 6.6, 7.5, 8.0], "log10_prefactor": 11.7}, {"step": "SiH2* → SiH* + H*", "times": "2", "rev-vdW-DF2": [-0.21, 0.56, 7.1, 8.1, 8.8], "r²SCAN+rVV10": [-0.27, 0.63, 6.3, 7.4, 8.2], "optB88-vdW": [-0.2, 0.6, 6.6, 7.7, 8.4], "RPBE": [-0.22, 0.63, 6.4, 7.5, 8.2], "bonds_at_the_saddle": "Si–H 2.01 Å", "log10_prefactor": 13.0}, {"step": "CO* → CO(g)", "times": "2", "values": "as above"}, {"step": "SiH* → Si* + H*", "times": "2", "rev-vdW-DF2": [-0.42, 0.31, 10.1, 10.7, 11.0], "r²SCAN+rVV10": [-0.38, 0.47, 8.4, 9.3, 9.8], "optB88-vdW": [-0.35, 0.35, 9.7, 10.3, 10.7], "RPBE": [-0.48, 0.28, 10.4, 10.9, 11.2], "bonds_at_the_saddle": "Si–H 2.09 Å", "log10_prefactor": 13.4}, {"step": "2 H* → H2*", "times": "4", "rev-vdW-DF2": [1.08, 1.73, -4.5, -1.4, 0.8], "r²SCAN+rVV10": [1.31, 1.92, -6.5, -3.0, -0.6], "optB88-vdW": [1.08, 1.8, -5.2, -2.0, 0.3], "RPBE": [1.06, 1.8, -5.1, -1.9, 0.3], "bonds_at_the_saddle": "H–H 0.95 Å", "log10_prefactor": 13.8}, {"step": "H2* → H2(g)", "times": "4", "rev-vdW-DF2": [0.06, 0.06, 11.3, 11.2, 11.2], "r²SCAN+rVV10": [0.06, 0.06, 11.4, 11.3, 11.2], "optB88-vdW": [0.08, 0.08, 11.1, 11.1, 11.1], "RPBE": [-0.02, 0.0, 12.2, 12.0, 11.8], "log10_prefactor": 11.8}, {"step": "W* → W(s)", "reaction_energy_eV": {"rev-vdW-DF2": -1.45, "r²SCAN+rVV10": -1.53, "optB88-vdW": -1.44, "RPBE": -1.31}}, {"step": "1/2 W(s) + Si* → 1/2 WSi2(s)", "times": "2", "reaction_energy_eV": {"rev-vdW-DF2": -0.52, "r²SCAN+rVV10": -0.62, "optB88-vdW": -0.48, "RPBE": -0.51}}]}]}, "competing_reactions": {"fastest_steps_of_each_reactant_and_ligand": {"W(CO)6*": [{"step": "W(CO)6* → W(CO)6(g)", "rev-vdW-DF2": [0.75, 0.75, 10.9, 12.2, 13.0], "r²SCAN+rVV10": [0.94, 0.94, 8.9, 10.5, 11.6], "optB88-vdW": [0.85, 0.85, 9.8, 11.3, 12.3], "RPBE": [-0.83, 0.0, 13.0, 13.1, 13.1], "log10_prefactor": 18.7}, {"step": "W(CO)6* → W(CO)5* + CO*", "values": "as above"}], "SiH4*": [{"step": "SiH4* → SiH4(g)", "rev-vdW-DF2": [0.23, 0.23, 11.5, 11.7, 11.8], "r²SCAN+rVV10": [0.23, 0.23, 11.5, 11.7, 11.8], "optB88-vdW": [0.28, 0.28, 11.0, 11.3, 11.5], "RPBE": [-0.1, 0.0, 13.0, 13.1, 13.1], "log10_prefactor": 13.7}, {"step": "SiH4* → SiH3* + H*", "values": "as above"}], "CO*": [{"step": "CO* → CO(g)", "values": "as above"}, {"step": "CO* → C* + O*", "rev-vdW-DF2": [-0.71, 0.88, 3.2, 4.7, 5.8], "r²SCAN+rVV10": [-0.95, 0.74, 4.6, 5.9, 6.8], "optB88-vdW": [-0.78, 0.86, 3.4, 4.9, 5.9], "RPBE": [-0.42, 1.13, 0.5, 2.5, 3.9], "bonds_at_the_saddle": "C–O 1.80 Å", "log10_prefactor": 12.4}]}, "the_precursor_alone": {"about": "One dose and purge of the precursor on the clean face at 400 °C, in rev-vdW-DF2's simulation.", "gases_given_off_less_taken_up_per_nm2": {"CO(g)": 170, "W(CO)6(g)": -28}, "left_on_each_nm2": {}, "one_of_its_routes": "W(CO)6(g) → W(s) + 6 CO(g)", "steps": [{"step": "W(CO)6(g) → W(CO)6*", "values": "as above"}, {"step": "W(CO)6* → W(CO)5* + CO*", "values": "as above"}, {"step": "W(CO)5* → W(CO)4* + CO*", "values": "as above"}, {"step": "W(CO)4* → W(CO)3* + CO*", "values": "as above"}, {"step": "W(CO)3* → W(CO)2* + CO*", "values": "as above"}, {"step": "W(CO)2* → W(CO)* + CO*", "values": "as above"}, {"step": "W(CO)* → W* + CO*", "values": "as above"}, {"step": "CO* → CO(g)", "times": "6", "values": "as above"}, {"step": "W* → W(s)", "values": "as above"}]}, "by_thermodynamics": {"about": "Each reactant's most favourable overall reaction by itself or with the film, whatever its rate, among the calculated solids and this network's gases, by rev-vdW-DF2's free energy at 300 °C.", "W(CO)6": {"reaction": "8/3 WSi2(s) + W(CO)6(g) → 3 SiO2(s) + 7/3 SiC(s) + 11/3 WC(s)", "electronic energy, and free energy at 200, 300 and 400 °C with each gas at 1 bar, in eV": {"rev-vdW-DF2": [-17.52, -15.44, -15.01, -14.57], "r²SCAN+rVV10": [-19.29, -17.21, -16.78, -16.34], "optB88-vdW": [-18.5, -16.43, -16.0, -15.56], "RPBE": [-12.77, -10.7, -10.27, -9.83]}, "agreement": "The functionals agree on the sign at 300 °C, where they differ by up to 6.51 eV, or 45% of its mean size."}, "SiH4": {"reaction": "SiH4(g) → Si(s) + 2 H2(g)", "electronic energy, and free energy at 200, 300 and 400 °C with each gas at 1 bar, in eV": {"rev-vdW-DF2": [-0.24, -0.74, -0.84, -0.94], "r²SCAN+rVV10": [-0.18, -0.69, -0.78, -0.88], "optB88-vdW": [-0.2, -0.7, -0.8, -0.9], "RPBE": [0.0, -0.51, -0.6, -0.7]}, "agreement": "The functionals agree on the sign at 300 °C, where they differ by up to 0.24 eV, or 32% of its mean size."}}, "decomposition_in_the_gas": {"method": "Single points in Gaussian bases in our DFT code, on PBE0-D3(BJ) structures, for the single steps that a search with the learned potential OrbMol-v2 found likeliest. Saddles have transition-state theory's rates, and bonds that break without one a ceiling, from rejoining at every collision. The rates are for 10 Pa of the vapour in 100 Pa of N2, and are forward ones alone, so less is lost where the products rejoin. Surfaces, chains and routes of several steps aren't counted, and can be far faster. Against 5 measured rates of silanes' and aluminium alkyls' eliminations at high pressure, the rates were off by a mean factor of 18.1 in ωB97M-V, 19.8 in PBE0-D3(BJ) and 86.0 in r²SCAN-D4. As free-energy barriers, in ωB97M-V, 8 differences between them of over 0.2 eV (0.68 on average) were 29% off, and 100% had the right sign. So ωB97M-V missed our pass mark (tenfold, with differences under 50% off and 85% right in sign). No transition metal's rate was checked, nor the slowing at low pressure. These rates aren't in the simulation.", "W(CO)6": {"no_result": "It isn't given here."}, "SiH4": {"fastest_at_400_°C": "SiH4 → SiH2 + H2", "doubts": ["This molecule is one of the check's. At 837 °C and high pressure, ωB97M-V's rate for single molecules is 7.4 times too slow."], "log10 of the calculated channels' forward rate per second at 200, 300 and 400 °C": {"ωB97M-V": [-13.9, -9.4, -6.3], "PBE0-D3(BJ)": [-14.8, -10.2, -6.9], "r²SCAN-D4": [-15.2, -10.5, -7.2], "ωB97M(2)": [-14.9, -10.2, -7.0], "CCSD(T)": [-14.4, -9.8, -6.7]}}}}, "simulated_growth": {"about": "Simulated every 25 °C. Growth is the metal's atoms a nm² in the last cycle, and counts from 0.15. It's unlimited, as in chemical vapour deposition, if it's over 30 or if a dose of the precursor by itself still deposits over a quarter as much after 200 to 1,900 s of it, on the shared steps, which lack any traps or routes that this cycle's add. That deposit may then still be changing, by tenfold or more. What one reactant deposits otherwise is named at about that share, and etching is a net loss of the metal. Such rates assume an endless supply of gas. Self-limited growth needn't be saturated, since the cycle may clear the residues that stop a reactant by itself. A window is where growth is self-limited, the metal's share of the deposit is within 9 at.% of the film's, the precursor doesn't go on depositing with its residues, and no foreign solid is named. One is named only if it's favoured at the end of every dose (in unlimited growth, of the precursor's), among the elements and the incomplete set of compounds, nearly all binary, that were calculated. The face also has to hold over one atom a nm² of each of its foreign elements, even if only in whole ligands, so a solid may be favoured within a window too. Of several, the one that gains most for each of its atoms is named, though another may be more stable. All four functionals put every checked deposition from a halide, a carbonyl or RuO4 too far uphill, by about half of its enthalpy's mean size, so a lack of growth, or etching, may be false even where they agree.", "doubt": "Any metal from the precursor by itself grows at this compound face's rates, though it would soon cover the face, so such growth may be false. The precursor's carbon has no sink in the model's main runs, so any that stays shuts the face, and limits the growth by assumption. A lack of deposition by the precursor alone, or a window's upper end, is therefore no sign that it's stable. In the other limit, if its carbon can also become graphite with no barrier, which may be too easy, the precursor alone first goes on depositing at 250 °C in rev-vdW-DF2. Only bare C atoms and chains become graphite, so any other fragments can jam the face, and delay that by over 100 K. Near or below the simulated amounts of Si*, DFT's layers rebuild the face or react, so their saturation is unsure, and a real face may go on reacting.", "rev-vdW-DF2": {"outcomes": {"50 °C": "no growth of WSi2, with solid C favoured", "75 to 225 °C": "no growth of WSi2, with solid SiC favoured", "250 to 325 °C": "unlimited growth, with solid SiC favoured", "350 °C": "unlimited growth, with solid WC favoured", "375 °C": "unlimited growth, with solid WC favoured; the precursor by itself deposits more if its residues can form WC", "400 to 650 °C": "unlimited growth"}, "°C": [100, 150, 200, 250, 300, 350, 400], "W in a cycle": [0, 0, 0.012, 0.59, 3.3, 7.6, 16], "Si in a cycle": [0, 0, 0.023, 1.2, 6.6, 15, 33], "W from the precursor alone, with no sink for its carbon": [0, 0, 0, 0.18, 2.6, 7.4, 15], "W from the precursor alone, if its residues can form solids, and its carbon graphite, with no barrier": [0, 0, 0, 0.18, 2.6, 7.8, 11], "still_changing_in_the_last_cycle": "375 to 475 °C", "C left in broken ligands by its first dose": [0, 0, 0, 0, 0, 0, 0.0083], "at_225_°C_where_the_cycles_give_no_growth": {"left_on_each_nm2": {"Si*": 7.0, "H*": 4.0, "W(CO)2*": 3.7}, "most_limiting_step": "W(CO)* → W* + CO*, in the dose and purge of SiH4. Its barrier on the bare face is 1.33 eV. Made ten times faster both ways, it raises the growth a few cycles later from 0.1 to 0.3, the most of 11 tried that pile up no residue. Over the last 20 of 200 more cycles the mean growth is 0.3 with that haste, and 0.1 without. It makes a bare adatom, which real growth may not need."}}, "r²SCAN+rVV10": {"outcomes": {"50 to 75 °C": "no growth of WSi2, with solid C favoured", "100 °C": "no growth of WSi2, with solid SiC favoured", "125 °C": "no growth of WSi2, with solid SiO2 favoured", "150 to 250 °C": "no growth of WSi2, with solid SiC favoured", "275 to 375 °C": "unlimited growth, with solid SiC favoured", "400 °C": "unlimited growth, with solid C favoured; the precursor by itself deposits more if its residues can form WC", "425 to 500 °C": "unlimited growth, with solid C favoured", "525 to 575 °C": "unlimited growth, with solid SiO2 favoured", "600 to 650 °C": "unlimited growth"}, "°C": [100, 150, 200, 250, 300, 350, 400], "W in a cycle": [0, 0, 0, 0.034, 1.2, 4.5, 13], "Si in a cycle": [0, 0, 0, 0.067, 2.4, 9.1, 27], "W from the precursor alone, with no sink for its carbon": [0, 0, 0, 0.0098, 0.39, 4.3, 11], "the same if its residues can form solids": [0, 0, 0, 0.0098, 0.39, 4.5, 16], "W from the precursor alone, if its residues can form solids, and its carbon graphite, with no barrier": [0, 0, 0, 0.0098, 0.39, 4.5, 16], "still_changing_in_the_last_cycle": "400 to 425 °C", "C left in broken ligands by its first dose": [0, 0, 0, 0, 0, 0, 0.011], "at_250_°C_where_the_cycles_give_no_growth": {"left_on_each_nm2": {"Si*": 14, "H*": 4.5, "W(CO)2*": 3.7, "SiH*": 0.16}, "most_limiting_step": "W(CO)* → W* + CO*, in the dose and purge of SiH4. Its barrier on the bare face is 1.52 eV. Made ten times faster both ways, it raises the growth a few cycles later from 0.034 to 0.13, the most of 12 tried that pile up no residue. Over the last 20 of 200 more cycles the mean growth is 0.13 with that haste, and 0.034 without. It makes a bare adatom, which real growth may not need."}}, "optB88-vdW": {"outcomes": {"50 to 75 °C": "no growth of WSi2, with solid C favoured", "100 to 200 °C": "no growth of WSi2, with solid SiC favoured", "225 to 325 °C": "unlimited growth, with solid SiC favoured", "350 °C": "unlimited growth, with solid WC favoured", "375 °C": "unlimited growth, with solid WC favoured; the precursor by itself deposits more if its residues can form WC", "400 °C": "unlimited growth; the precursor by itself deposits more if its residues can form WC", "425 to 650 °C": "unlimited growth"}, "°C": [100, 150, 200, 250, 300, 350, 400], "W in a cycle": [0, 0, 0.019, 0.85, 3.6, 9.4, 18], "Si in a cycle": [0, 0, 0.038, 1.7, 7.2, 19, 36], "W from the precursor alone, with no sink for its carbon": [0, 0, 0, 3.2, 9.2, 7.7], "the same if its residues can form solids": [0, 0, 0, 3.2, 9.7, 12], "W from the precursor alone, if its residues can form solids, and its carbon graphite, with no barrier": [0, 0, 0, 3.2, 9.7, 12], "still_changing_in_the_last_cycle": "375 to 500 °C", "C left in broken ligands by its first dose": [0, 0, 0, 0, 0, 0, 0.008], "at_200_°C_where_the_cycles_give_no_growth": {"left_on_each_nm2": {"H*": 5.1, "Si*": 4.8, "W(CO)2*": 3.8, "SiH2*": 0.14}, "most_limiting_step": "W(CO)* → W* + CO*, in the dose and purge of SiH4. Its barrier on the bare face is 1.31 eV. Made ten times faster both ways, it raises the growth a few cycles later from 0.019 to 0.061, the most of 13 tried that pile up no residue. Over the last 20 of 200 more cycles the mean growth is 0.061 with that haste, and 0.019 without. It makes a bare adatom, which real growth may not need."}}, "RPBE": {"outcomes": {"50 to 650 °C": "no growth of WSi2"}, "°C": [100, 150, 200, 250, 300, 350, 400], "W in a cycle": [0, 0, 0, 0, 0, 0, 0], "Si in a cycle": [0, 0, 0, 0, 0, 0, 0], "W from the precursor alone, with no sink for its carbon": [0, 0, 0, 0, 0, 0, 0], "W from the precursor alone, if its residues can form solids, and its carbon graphite, with no barrier": [0, 0, 0, 0, 0, 0, 0], "C left in broken ligands by its first dose": [0, 0, 0, 0, 0, 0, 0], "at_400_°C_where_the_cycles_give_no_growth": {"left_on_each_nm2": {"Si*": 6.4, "H*": 0.11}}}, "rev-vdW-DF2, if every adsorbate crowds every other": {"50 to 150 °C": "no growth of WSi2, with solid C favoured", "175 to 200 °C": "no growth of WSi2, with solid WC favoured", "225 to 350 °C": "no growth of WSi2", "375 °C": "no growth of WSi2; the precursor by itself deposits more if its residues can form WC", "400 to 650 °C": "no growth of WSi2"}}, "one_simulated_cycle": {"about": "Cycle 100 of rev-vdW-DF2's simulation at 250 °C, on each nm². Only the largest amounts are given.", "doses": [{"dose": "W(CO)6", "gases_given_off_less_taken_up": {"CO(g)": 2.7, "W(CO)6(g)": -0.59, "H2(g)": 0.33}, "left_after_its_purge": {"Si*": 4.3, "W(CO)2*": 3.6, "H*": 2.9}, "change_in_solids": {"WSi2(s)": 0.16}}, {"dose": "SiH4", "gases_given_off_less_taken_up": {"H2(g)": 2.0, "SiH4(g)": -1.2, "CO(g)": 0.87}, "left_after_its_purge": {"Si*": 4.7, "H*": 3.5, "W(CO)2*": 3.2}, "change_in_solids": {"WSi2(s)": 0.44}}]}, "simulated_window_up_to_400_°C": {"rev-vdW-DF2": "none", "r²SCAN+rVV10": "none", "optB88-vdW": "none", "RPBE": "none", "agreement": "No functional has one.", "rev-vdW-DF2, if every adsorbate crowds every other": "none"}}